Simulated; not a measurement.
{"formula": "Ga2O3", "crystal": "β-Ga2O3", "space_group": "C2/m", "property": "how much a point defect lowers the lattice thermal conductivity", "of": {"defect": "Pt on Ga's site", "site": "4i (0.3412, 0, 0.1853)", "charge": 1, "unpaired_electrons": 0, "guest's_distance_from_that_site_in_r²SCAN_Å": 0.08, "masses_amu": {"Pt": 195.1, "Ga": 69.7}, "1e20_per_cm3_as_percent_of_the_atoms": 0.11}, "series": ["Defects on Ga's site in β-Ga2O3, at a charge of +1, as scatterers of heat", "Pt on Ga's site in β-Ga2O3, at each charge, as a scatterer of heat", "Pt on Ga's site in different crystals, at a charge of +1, as a scatterer of heat"], "method": {"programs": "VASP 6.6.1 for the forces, phono3py 4.13 for three-phonon scattering and the Boltzmann equation, FourPhonon 1.3 for four-phonon scattering, and our own scripts for the sum over the three lowest branches, isotope scattering (by Tamura's formula), relaxations, force constants and T-matrix", "steps": ["The defect's spin and starting structure were taken from a separate search of ours in VASP, among several structures.", "It was relaxed in r²SCAN in supercells of 90 and 160 sites, and from r²SCAN's structure in HSE06 and in PBEsol in 90, each at that method's own lattice constants, in a uniform background charge. Its distances and stretching constants are given for the large supercell in r²SCAN, and for the small one in the other two.", "In each of those, force constants were calculated for the guest and its first neighbours, and for any far-moved or spin-bearing atoms and their neighbours, by moves of ±0.02 Å, with symmetry used for equivalent atoms. In r²SCAN's small supercell that was done for the nearest 16 atoms, out to about the second neighbours, and every method takes the outer ones' part from there. HSE06 and PBEsol take the change from the small supercell to the large one from r²SCAN. Further out, to about 9 Å, the change in the force constants comes from the defect's strain and the pure crystal's third-order constants.", "Each phonon's rate of scattering is the T-matrix's, which holds to all orders for one defect in an endless crystal (after Mingo and others, 2010). It's averaged over the defect's orientations, multiplied by the concentration, and added to the phonon's other rates. A rate that is given for a frequency is a weighted mean over the phonons within about 12% of it, each scaled to it as the fourth power (or within about 20% and as the square, for the pure crystal's). So near a sharp resonance it can be far from the rate at that very frequency. Mass and bonds interfere, so their separate parts don't add up to the whole. A resonance here is a frequency at which one scattering channel's phase shift rises through an odd multiple of π/2, where that channel scatters as strongly as it can. It may be sharp or very broad, and is counted only if the shift goes on by at least 0.1π before it falls back. The shifts are found with the crystal's spectrum smoothed over about 0.2% of its highest frequency, so a resonance that needs a sharper feature of that spectrum, such as a flat band's edge, isn't counted. In 200 tests on coarser grids of frequencies and wavevectors, 96% gave the same result within 3%. In the others the lowest resonance moved by up to 60%, or was found on only one grid.", "The pure crystal was relaxed in each method, at 0 K and with no thermal expansion. HSE06's was relaxed in r²SCAN with the hybrid's change in the forces and stress added, as found in a supercell of 90 atoms.", "Its harmonic force constants come from moving each atom by ±0.02 Å, in r²SCAN in a supercell of 160 atoms. HSE06's and PBEsol's are those, plus the method's own difference from r²SCAN in 90 atoms. Each supercell has one k-point, away from Γ, and a cutoff of 420 eV. The dipoles' long-range part has VASP's Born charges in PBEsol, and the electronic permittivity in r²SCAN from our DFT code. It's multiplied by 1.05 in HSE06 and 0.91 in PBEsol, as fitted to their distant force constants.", "Its third- and fourth-order constants were fitted to the forces in small, randomly shaken supercells, in r²SCAN and in PBEsol. HSE06 has no fit of its own. It takes r²SCAN's, with the third order multiplied by 0.99, the ratio of the two methods' cubic forces in one shaken supercell.", "The conductivity is the lattice's alone, with three-phonon, four-phonon and natural isotope scattering, and is a mean over directions unless one is named. Relaxation times were summed over a mesh of 2,990 wavevectors, except in the three lowest branches, which our own script summed over 6,000 distinct ones that crowd towards Γ. There the three- and four-phonon rates are interpolated, with the three-phonon ones near Γ calculated on meshes two and four times as fine. For longer waves than were calculated, both are taken to fall as the square of the frequency. What the full solution of the Boltzmann equation adds to the relaxation times' result was taken from a mesh of 126 wavevectors, and the tunnelling between branches was added."], "known_error": "This method missed our pass mark against measurements at 300 K. For 11 impurities that give few free carriers, r²SCAN's added thermal resistivity is typically off by a factor of 1.6, either way, where the mark was 1.5. The worst three are off by 2.5 to 3, and the conductivity itself typically by 22%. Of 21 pairs of their samples that differ clearly, 15 are in the right order. A twelfth impurity gave no result. No oxide is in that check. It's much worse for dopants that give free carriers. For five in Si, 3C-SiC and GaN, the measured added resistivity is typically four times r²SCAN's, and can be far more, probably because the carriers' own scattering is left out. So these values aren't those of a crystal with that many free carriers. The change in the force constants is cut off beyond the nearest atoms, in every method alike. Against r²SCAN's own forces for a frozen sound wave, on ten dopants, that put the bonds' part of the scattering off by about 10% in the middle of the acoustic band, and by a typical factor of 1.5 (2.7 at worst) at the lowest frequencies tested, either way. Against published calculations of 12 defects, r²SCAN's added resistivity is within 40% for nine. For three shallow dopants it's about two to four times smaller than theirs, which we haven't explained."}, "results": {"r²SCAN": {"mean_conductivity_at_300_K_without_free_carriers_W_per_m_K": {"pure": 19.0, "1e17 per cm³": 19.0, "1e18 per cm³": 19.0, "1e19 per cm³": 18.8, "1e20 per cm³": 16.9, "1e21 per cm³": 10.5}, "defects_per_cm3_that_lower_it_by": {"a tenth": 9e+19, "half": "over 1e21"}, "with_1e20_defects_per_cm3": {"fall_at_300_K_percent": 11, "added_thermal_resistivity_at_300_K_m_K_per_kW": 6.5, "conductivity_at_300_K_with_part_of_the_scattering_W_per_m_K": {"the change of mass alone": 15.8, "the change of the bonds alone": 18.0}, "other_conductivities_W_per_m_K": {"along a, at 300 K": {"pure": 14.1, "with_defects": 12.7}, "along b, at 300 K": {"pure": 24.5, "with_defects": 21.5}, "across a and b, at 300 K": {"pure": 18.6, "with_defects": 16.6}, "at 200 K": {"pure": 32.5, "with_defects": 26.8}, "at 400 K": {"pure": 13.6, "with_defects": 12.5}, "at 600 K": {"pure": 8.71, "with_defects": 8.29}, "with boundaries that limit free paths to 20 nm, at 300 K": {"pure": 6.17, "with_defects": 5.71}, "with boundaries that limit free paths to 100 nm, at 300 K": {"pure": 10.2, "with_defects": 9.09}, "with boundaries that limit free paths to 1000 nm, at 300 K": {"pure": 15.0, "with_defects": 13.2}}, "below_which_half_of_the_heat_is_carried_by_relaxation_times_at_300_K": {"frequency_THz": {"pure": 2.3}, "free_path_nm": {"pure": 79}}, "mean_scattering_rates_of_phonons_at_300_K_per_ns": {"1 THz": {"by_the_defects": 0.38, "by_their_mass_alone": 0.31, "by_their_bonds_alone": 0.11, "in_the_pure_crystal": 16}, "1.5 THz": {"by_the_defects": 2.0, "by_their_mass_alone": 2.2, "by_their_bonds_alone": 0.55, "in_the_pure_crystal": 36}, "2 THz": {"by_the_defects": 7.1, "by_their_mass_alone": 13, "by_their_bonds_alone": 2.2, "in_the_pure_crystal": 63}, "3 THz": {"by_the_defects": 23, "by_their_mass_alone": 93, "by_their_bonds_alone": 9.5, "in_the_pure_crystal": 130}, "4 THz": {"by_the_defects": 41, "by_their_mass_alone": 53, "by_their_bonds_alone": 33, "in_the_pure_crystal": 210}, "6 THz": {"by_the_defects": 46, "by_their_mass_alone": 27, "by_their_bonds_alone": 49, "in_the_pure_crystal": 320}}}, "lowest_resonance": "none up to 7.8 THz, below which over 90% of the pure crystal's heat is carried", "the_guest's_neighbours": [{"to": "4 O", "distance_Å": 2.01, "stretching_constant_eV_per_Å2": 13.5}, {"to": "2 O", "distance_Å": 2.04, "stretching_constant_eV_per_Å2": 10.9}], "Ga's_neighbours_in_the_pure_crystal": [{"to": "3 O", "distance_Å": 1.95, "stretching_constant_eV_per_Å2": 6.1}, {"to": "1 O", "distance_Å": 2.01, "stretching_constant_eV_per_Å2": 3.3}, {"to": "2 O", "distance_Å": 2.08, "stretching_constant_eV_per_Å2": 1.2}], "principal_stiffnesses_against_moving_that_atom_alone_eV_per_Å2": {"Pt": [39.6, 47.8, 50.8], "Ga in the pure crystal": [13.7, 18.4, 19.8]}}, "HSE06": {"mean_conductivity_at_300_K_without_free_carriers_W_per_m_K": {"pure": 16.4, "1e17 per cm³": 16.4, "1e18 per cm³": 16.4, "1e19 per cm³": 16.3, "1e20 per cm³": 15.0, "1e21 per cm³": 9.78}, "defects_per_cm3_that_lower_it_by": {"a tenth": 1.1e+20, "half": "over 1e21"}, "with_1e20_defects_per_cm3": {"fall_at_300_K_percent": 9.0, "added_thermal_resistivity_at_300_K_m_K_per_kW": 6.0, "conductivity_at_300_K_with_part_of_the_scattering_W_per_m_K": {"the change of mass alone": 13.9, "the change of the bonds alone": 15.6}, "other_conductivities_W_per_m_K": {"along a, at 300 K": {"pure": 12.1, "with_defects": 11.2}, "along b, at 300 K": {"pure": 20.9, "with_defects": 18.8}, "across a and b, at 300 K": {"pure": 16.3, "with_defects": 14.9}, "at 200 K": {"pure": 27.7, "with_defects": 23.6}, "at 400 K": {"pure": 11.8, "with_defects": 11.0}, "at 600 K": {"pure": 7.61, "with_defects": 7.32}, "with boundaries that limit free paths to 20 nm, at 300 K": {"pure": 5.65, "with_defects": 5.3}, "with boundaries that limit free paths to 100 nm, at 300 K": {"pure": 9.04, "with_defects": 8.25}, "with boundaries that limit free paths to 1000 nm, at 300 K": {"pure": 13.1, "with_defects": 11.8}}, "below_which_half_of_the_heat_is_carried_by_relaxation_times_at_300_K": {"frequency_THz": {"pure": 2.2}, "free_path_nm": {"pure": 74}}, "mean_scattering_rates_of_phonons_at_300_K_per_ns": {"1 THz": {"by_the_defects": 0.36, "by_their_mass_alone": 0.31, "by_their_bonds_alone": 0.11, "in_the_pure_crystal": 21}, "1.5 THz": {"by_the_defects": 1.8, "by_their_mass_alone": 2.2, "by_their_bonds_alone": 0.58, "in_the_pure_crystal": 47}, "2 THz": {"by_the_defects": 6.3, "by_their_mass_alone": 13, "by_their_bonds_alone": 2.6, "in_the_pure_crystal": 82}, "3 THz": {"by_the_defects": 22, "by_their_mass_alone": 99, "by_their_bonds_alone": 9.9, "in_the_pure_crystal": 160}, "4 THz": {"by_the_defects": 40, "by_their_mass_alone": 55, "by_their_bonds_alone": 38, "in_the_pure_crystal": 280}, "6 THz": {"by_the_defects": 40, "by_their_mass_alone": 28, "by_their_bonds_alone": 50, "in_the_pure_crystal": 380}}}, "lowest_resonance": "none up to 7.9 THz, below which over 90% of the pure crystal's heat is carried", "the_guest's_neighbours": [{"to": "4 O", "distance_Å": 1.99, "stretching_constant_eV_per_Å2": 14.3}, {"to": "2 O", "distance_Å": 2.02, "stretching_constant_eV_per_Å2": 11.7}], "Ga's_neighbours_in_the_pure_crystal": [{"to": "2 O", "distance_Å": 1.94, "stretching_constant_eV_per_Å2": 5.8}, {"to": "1 O", "distance_Å": 1.94, "stretching_constant_eV_per_Å2": 5.4}, {"to": "1 O", "distance_Å": 2.01, "stretching_constant_eV_per_Å2": 3.1}, {"to": "2 O", "distance_Å": 2.08, "stretching_constant_eV_per_Å2": 0.8}], "principal_stiffnesses_against_moving_that_atom_alone_eV_per_Å2": {"Pt": [42.9, 50.8, 54.0], "Ga in the pure crystal": [13.3, 17.4, 19.4]}}, "PBEsol": {"mean_conductivity_at_300_K_without_free_carriers_W_per_m_K": {"pure": 17.2, "1e17 per cm³": 17.2, "1e18 per cm³": 17.2, "1e19 per cm³": 17.0, "1e20 per cm³": 15.4, "1e21 per cm³": 9.61}, "defects_per_cm3_that_lower_it_by": {"a tenth": 9.5e+19, "half": "over 1e21"}, "with_1e20_defects_per_cm3": {"fall_at_300_K_percent": 10, "added_thermal_resistivity_at_300_K_m_K_per_kW": 6.7, "conductivity_at_300_K_with_part_of_the_scattering_W_per_m_K": {"the change of mass alone": 14.4, "the change of the bonds alone": 16.2}, "other_conductivities_W_per_m_K": {"along a, at 300 K": {"pure": 12.5, "with_defects": 11.3}, "along b, at 300 K": {"pure": 22.4, "with_defects": 19.8}, "across a and b, at 300 K": {"pure": 16.8, "with_defects": 15.1}, "at 200 K": {"pure": 29.1, "with_defects": 24.2}, "at 400 K": {"pure": 12.3, "with_defects": 11.4}, "at 600 K": {"pure": 7.93, "with_defects": 7.57}, "with boundaries that limit free paths to 20 nm, at 300 K": {"pure": 5.83, "with_defects": 5.41}, "with boundaries that limit free paths to 100 nm, at 300 K": {"pure": 9.48, "with_defects": 8.52}, "with boundaries that limit free paths to 1000 nm, at 300 K": {"pure": 13.8, "with_defects": 12.2}}, "below_which_half_of_the_heat_is_carried_by_relaxation_times_at_300_K": {"frequency_THz": {"pure": 2.2}, "free_path_nm": {"pure": 72}}, "mean_scattering_rates_of_phonons_at_300_K_per_ns": {"1 THz": {"by_the_defects": 0.48, "by_their_mass_alone": 0.37, "by_their_bonds_alone": 0.16, "in_the_pure_crystal": 18}, "1.5 THz": {"by_the_defects": 2.5, "by_their_mass_alone": 2.7, "by_their_bonds_alone": 0.78, "in_the_pure_crystal": 40}, "2 THz": {"by_the_defects": 9.1, "by_their_mass_alone": 17, "by_their_bonds_alone": 3.3, "in_the_pure_crystal": 70}, "3 THz": {"by_the_defects": 26, "by_their_mass_alone": 82, "by_their_bonds_alone": 14, "in_the_pure_crystal": 140}, "4 THz": {"by_the_defects": 36, "by_their_mass_alone": 48, "by_their_bonds_alone": 34, "in_the_pure_crystal": 230}, "6 THz": {"by_the_defects": 44, "by_their_mass_alone": 23, "by_their_bonds_alone": 55, "in_the_pure_crystal": 350}}}, "lowest_resonance": "none up to 7.5 THz, below which over 90% of the pure crystal's heat is carried", "the_guest's_neighbours": [{"to": "4 O", "distance_Å": 2.0, "stretching_constant_eV_per_Å2": 13.8}, {"to": "2 O", "distance_Å": 2.03, "stretching_constant_eV_per_Å2": 11.4}], "Ga's_neighbours_in_the_pure_crystal": [{"to": "3 O", "distance_Å": 1.95, "stretching_constant_eV_per_Å2": 5.7}, {"to": "1 O", "distance_Å": 2.02, "stretching_constant_eV_per_Å2": 3.2}, {"to": "2 O", "distance_Å": 2.08, "stretching_constant_eV_per_Å2": 1.2}], "principal_stiffnesses_against_moving_that_atom_alone_eV_per_Å2": {"Pt": [39.9, 48.1, 51.3], "Ga in the pure crystal": [12.6, 16.7, 18.4]}}}, "agreement": "At 300 K, 1e20 of these defects per cm³ lower the mean conductivity by 11% in r²SCAN, 9% in HSE06 and 10% in PBEsol. So the methods agree closely on the added resistivity, whose largest value is 1.13 times the smallest. Beside that of the Ga that it replaces, the guest's mean stiffness is 166% higher in r²SCAN, 195% higher in HSE06 and 192% higher in PBEsol. In every method the change of mass alone scatters more than that of the bonds. None of them has a resonance in the range that was searched.", "structure": {"host": {"cell_in_Å": {"r²SCAN": {"a": 12.276, "b": 3.047, "c": 5.822, "β": 103.8}, "HSE06": {"a": 12.285, "b": 3.042, "c": 5.807, "β": 103.736}, "PBEsol": {"a": 12.273, "b": 3.049, "c": 5.811, "β": 103.733}}, "sites_in_r²SCAN": [["Ga", "4i", 0.0907, 0.0, 0.295], ["Ga", "4i", 0.3412, 0.0, 0.1853], ["O", "4i", 0.1647, 0.0, 0.6094], ["O", "4i", 0.1733, 0.0, 0.0629], ["O", "4i", 0.4963, 0.0, 0.7561]], "starting_structure": "a measured one from the Crystallography Open Database"}, "the_guest's_place_in_r²SCAN_as_fractions_of_the_cell": [0.34, 0.0, 0.171], "nearby_atoms_in_r²SCAN_in_Å_from_the_guest_with_x_along_a_and_y_in_the_plane_of_a_and_b": [["Pt", 0.0, 0.0, 0.0], ["O", -1.91, 0.0, -0.6], ["O", 1.95, 0.0, 0.48], ["O", -0.35, -1.55, 1.23], ["O", -0.35, 1.55, 1.23], ["O", 0.16, -1.54, -1.33], ["O", 0.16, 1.54, -1.33], ["Ga", 0.0, 3.1, 0.07], ["Ga", 0.0, -3.1, 0.07], ["Ga", -1.77, -1.55, -2.06], ["Ga", -1.77, 1.55, -2.05], ["Ga", -3.27, 0.0, 0.74], ["O", 2.49, 0.0, -2.3], ["Ga", 2.94, -1.55, 0.72], ["Ga", 0.12, -1.52, 3.04], ["Ga", 2.94, 1.55, 0.72], ["Ga", 0.12, 1.52, 3.04]]}, "notes": {"on all the methods": ["These values are for this defect alone, spread at random, with no clusters or precipitates. The higher concentrations may be far more than the crystal can dissolve.", "A charged defect comes with free carriers or with other defects that balance its charge, and their own scattering is left out, as is any heat that carriers conduct. For a shallow dopant, the free carriers can scatter more than the dopant does.", "The charge's pull on the ions is included only within the supercell. In 16 tests in r²SCAN, carrying it on to 11 Å by Coulomb's law typically raised the added resistivity by about 10% (from −4 to +21%), so it's probably a little low here, unless other charges screen that pull. The rates at the lowest frequencies typically rose by half, and at most nearly threefold, while some others fell. In 56 more tests it moved the lowest resonance by over 10% in about a tenth, and at most by a factor of two.", "Spin–orbit coupling is left out.", "In r²SCAN, the added resistivity at 1e20 per cm³ changes by 3.2% without the finest mesh of wavevectors, by relaxation times, and by 1.6% if the second neighbours' own force constants come from the strain alone.", "One of the pure crystal's shear moduli can be found from its long waves in two ways, which elasticity requires to agree. As speeds of sound, they differ by 8% in r²SCAN, probably from errors in the supercell's most distant force constants. ", "The pure crystal's own force constants and scattering rates were calculated once beforehand, in 1,291 core-hours, which the runs below leave out.", "VASP prints its BRMIX warning once in a charged cell's first, rough run, since that starts from neutral atoms' density. That one is harmless."]}, "run_times": ["r²SCAN relaxation in VASP (90 atoms): 995 s on 16 vCPUs (AMD EPYC).", "r²SCAN force constants in VASP, 5 runs (90 atoms): 1,613 to 2,332 s each on 16 vCPUs (AMD EPYC, Intel Xeon).", "the change in the force constants, and the supercell's stability, 4 runs: 1 to 2 s each on 4 vCPUs (AMD EPYC, Intel Xeon).", "r²SCAN relaxation in VASP (160 atoms): 1,423 s on 32 vCPUs (Intel Xeon).", "r²SCAN force constants in VASP, 5 runs (160 atoms): 1,942 to 2,726 s each on 32 vCPUs (AMD EPYC, Intel Xeon).", "the T-matrix, and the Boltzmann equation in phono3py, 3 runs: 111 to 166 s each on 16 vCPUs (AMD EPYC, Intel Xeon).", "the scattering's phase shifts, for any resonances, 3 runs: 56 to 96 s each on 16 vCPUs (AMD EPYC, Intel Xeon).", "HSE06 relaxation in VASP (90 atoms): 1,779 s on 32 vCPUs (AMD EPYC).", "HSE06 force constants in VASP, 5 runs (90 atoms): 2,409 to 3,500 s each on 32 vCPUs (AMD EPYC, Intel Xeon).", "PBEsol relaxation in VASP (90 atoms): 590 s on 16 vCPUs (AMD EPYC).", "PBEsol force constants in VASP (90 atoms): 2,349 s on 16 vCPUs (Intel Xeon)."]}